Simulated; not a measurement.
{"formula": "IrSiS", "space_group": "P2_1", "property": "Mössbauer parameters", "of": {"nucleus": "193Ir"}, "method": {"name": "r²SCAN", "program": "dft", "known_error": "These runs use's own PAW data, which differ from the ground state's."}, "notes": ["Spin–orbit coupling is left out, which can move the gradients at and beside Ir. In our tests it moved some heavy elements' by next to nothing, and Bi's in Bi₂Se₃ by over half."], "values": {"sites": {"Ir1": {"isomer_shift_mm_per_s": 0.22, "quadrupole_splitting_mm_per_s": 3.91, "Vzz_1e21_V_per_m2": 24.0, "asymmetry": 0.6, "Vzz_axis": "at 82° to its shortest bond (to S)"}, "Ir2": {"isomer_shift_mm_per_s": 0.14, "quadrupole_splitting_mm_per_s": 2.5, "Vzz_1e21_V_per_m2": 15.7, "asymmetry": 0.44, "Vzz_axis": "towards a neighbouring S"}}, "mean_isomer_shift_mm_per_s": 0.18}, "structure": {"cell": {"a": 5.876, "b": 5.864, "c": 5.974, "beta": 112.9}, "sites": [["Ir", "2a", 0.2221, 0, 0.4557], ["Ir", "2a", 0.2284, 0.5012, 0.956], ["Si", "2a", 0.162, 0.8666, 0.0631], ["Si", "2a", 0.3447, 0.3718, 0.3783], ["S", "2a", 0.1656, 0.6138, 0.5585], ["S", "2a", 0.3459, 0.1054, 0.877]], "relaxed_in": "r²SCAN", "starting_structure": "a calculated one from the Alexandria database"}, "ground_state": {"method": "r²SCAN", "program": "dft", "energy_above_hull_meV_per_atom": 41, "magnetic_order": "none"}, "notes_on_the_results": {"notes": ["The parameters are for atoms at rest. Velocities are for the γ ray of 73 keV. The splitting has the sign of eQVzz, for the ground level's tabulated quadrupole moment Q of +751 mb (Stone, IAEA, INDC(NDS)-0833, 2021). A site's number counts its element's sites in the structure's order.", "By Löwdin's projections in the DFT code, Ir1's d orbitals hold 7.96 electrons, and dxy + dx²−y² − (dxz + dyz)/2 − dz² is +0.18, with z along the axis of Vzz; Ir2's d orbitals hold 7.99 electrons, and dxy + dx²−y² − (dxz + dyz)/2 − dz² is +0.16, with z along the axis of Vzz. These counts move charge from anions to cations, so they compare only between sites with like neighbours, and to about 0.03 electron. A positive imbalance makes Vzz more positive, but uneven p orbitals, which aren't counted, often outweigh it.", "The isomer shift is against Ir metal, from the density at the nucleus by a straight line that is fitted to the measured shifts of 7 sites. So few sites make the known error itself unsure, and five of them are complex ions, which we calculated in salts of our own choice.", "The remaining notes are on the crystal's structure and ground state.", "The crystal lies 41 meV per atom above another structure of this formula, one built by analogy with a form of IrSiTe, in space group P2_1/c.", "At its size, the gap in r²SCAN is typically 20 to 40% too narrow, by our tests, and can be under half the real one."]}, "run_times": {"this_property": ["r²SCAN single point with electric field gradients (12 atoms, 192 k-points): 22 s on 4 vCPUs (Intel Xeon).", "r²SCAN single point (12 atoms, 192 k-points): 33 s on 4 vCPUs (AMD EPYC).", "Together these used 3.7 vCPU-minutes."]}}